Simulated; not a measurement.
{"formula": "C12H14N2O7S", "space_group": "P-1", "property": "effective masses", "method": {"name": "r²SCAN+rVV10 without spin–orbit coupling or phonons, as the bare bands' conductivity masses, averaged over each edge's carriers at 300 K", "program": "The DFT code and BoltzTraP2 26.3.1"}, "notes": ["A carrier's mass is the harmonic mean over directions.", "The distance to the next band is the least at one k-point, among the states within 0.1 eV of the edge.", "A density-of-states mass gives the effective density of states at 300 K, and can lie under the conductivity mass where a band isn't parabolic.", "Values are capped at 50 mₑ. A heavier mass is only rough, and the interpolation's noise can make it far too light.", "Coordinates of k are in the reciprocal axes of the conventional cell.", "The remaining notes are on the crystal's structure and ground state.", "In a crystal of molecules, the gap in r²SCAN+rVV10 was typically 35 to 45% narrower than by G₀W₀ in our tests."], "structure": {"cell": {"a": 6.946, "b": 8.349, "c": 12.105, "alpha": 78.61, "beta": 75.68, "gamma": 79.82}, "sites": [["C", "2i", 0.1522, -0.0014, 0.1011], ["C", "2i", 0.2233, 0.2506, 0.9814], ["C", "2i", 0.2196, 0.0331, 0.5849], ["C", "2i", 0.2293, 0.8371, 0.4529], ["C", "2i", 0.2386, 0.19, 0.6021], ["C", "2i", 0.2527, 0.9075, 0.0133], ["C", "2i", 0.2512, 0.0004, 0.4715], ["C", "2i", 0.2914, 0.3115, 0.5092], ["C", "2i", 0.3023, 0.1247, 0.3782], ["C", "2i", 0.3249, 0.1672, 0.8914], ["C", "2i", 0.3245, 0.2775, 0.3967], ["C", "2i", 0.3376, 0.9976, 0.9063], ["H", "2i", 0.0213, 0.4608, 0.2368], ["H", "2i", 0.0593, 0.2323, 0.1451], ["H", "2i", 0.0796, 0.9439, 0.1864], ["H", "2i", 0.195, 0.5646, 0.7639], ["H", "2i", 0.1632, 0.8166, 0.6463], ["H", "2i", 0.2012, 0.3829, 0.9764], ["H", "2i", 0.2109, 0.2149, 0.6896], ["H", "2i", 0.23, 0.6781, 0.1106], ["H", "2i", 0.2342, 0.7122, 0.3341], ["H", "2i", 0.3057, 0.4326, 0.5237], ["H", "2i", 0.3236, 0.1, 0.2914], ["H", "2i", 0.359, 0.6814, 0.9686], ["H", "2i", 0.3945, 0.2368, 0.8105], ["H", "2i", 0.4124, 0.9305, 0.836], ["O", "2i", 0.054, 0.5909, 0.8011], ["O", "2i", 0.169, 0.9179, 0.6769], ["O", "2i", 0.1869, 0.7235, 0.5328], ["O", "2i", 0.2065, 0.5574, 0.2797], ["O", "2i", 0.2578, 0.8233, 0.3431], ["O", "2i", 0.4358, 0.3562, 0.174], ["O", "2i", 0.4474, 0.4963, 0.7034], ["N", "2i", 0.1409, 0.1631, 0.0817], ["N", "2i", 0.2622, 0.7413, 0.0293], ["S", "2i", 0.3888, 0.4322, 0.2775]], "relaxed_in": "r²SCAN+rVV10", "starting_structure": "a measured one from the Crystallography Open Database"}, "values": {"electron_mass_mₑ": "over 50", "electron_masses_by_direction_mₑ": {"at 2° from a": "over 50", "at 12° from the normal to the ac plane": "over 50", "at 2° from the normal to the ab plane": "over 50"}, "electron_density_of_states_mass_mₑ": 21, "effective_density_of_conduction_states_at_300_K_per_cm3": 2.3e+21, "conduction_bottom_at": "zone-boundary point k = (0.5, 0.5, 0.5)", "distance_to_the_next_conduction_band_eV": 0.17, "hole_mass_mₑ": 3.3, "hole_masses_by_direction_mₑ": {"along a": 1.1, "at 9° from the normal to the ac plane": "over 50", "normal to the ab plane": "over 50"}, "hole_density_of_states_mass_mₑ": 7.1, "effective_density_of_valence_states_at_300_K_per_cm3": 4.7e+20, "valence_top_at": "zone-boundary point k = (0, 0, 0.5)", "distance_to_the_next_valence_band_eV": 0.57}, "ground_state": {"method": "r²SCAN+rVV10", "program": "dft", "energy_above_hull_meV_per_atom": 175, "magnetic_order": "none"}, "notes_on_the_results": {"notes": ["Electrons, whose edge lies at the zone-boundary point k = (0.5, 0.5, 0.5): 180 mₑ at 2° from a, 1100 at 12° from the normal to the ac plane and 4400 at 2° from the normal to the ab plane, with a harmonic mean of 460. Their density-of-states mass, with all bands and valleys, is 20.5 mₑ. At the edge's own wavevector, the next band lies 0.18 eV higher. Among the states within 0.1 eV of the edge, that vertical distance falls to about 0.17 eV.", "Holes, whose edge lies at the zone-boundary point k = (0, 0, 0.5): 1.12 mₑ along a, 1100 at 9° from the normal to the ac plane and 39000 normal to the ab plane, with a harmonic mean of 3.35. Their density-of-states mass, with all bands and valleys, is 7.06 mₑ. At the edge's own wavevector, the next band lies 0.65 eV lower. Among the states within 0.1 eV of the edge, that vertical distance falls to about 0.57 eV.", "The remaining notes are on the crystal's structure and ground state.", "Its volume ends 6% smaller than in the measured structure from which it began. The calculation leaves out thermal and zero-point expansion."], "on_the_method": {"known_error": "We have no test on crystals of molecules or on bands as narrow as its electrons' and holes', whose masses depend strongly on the functional, and whose real carriers often hop as small polarons."}}, "run_times": {"this_property": ["r²SCAN+rVV10 single point with band energies, 6 runs (72 atoms, 18 k-points): from 12 s (bands at 1 k-point) to 2.3 min (bands at 320 k-points) on 16 vCPUs, summing to 6.7 min.", "BoltzTraP2, band interpolation and Boltzmann transport (72 atoms, 5 bands, 577 irreducible k-points): 5 s on 4 vCPUs (AMD EPYC).", "Together these used 1.8 vCPU-hours."]}}